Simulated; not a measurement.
{"property": "migration barrier, by several methods", "host": "Ga2O3", "host_structure": "β-phase", "defect": "interstitial Br", "charge": -1, "unpaired_electrons": 0, "definition": "The highest point of the lowest path that was found on which the guest can travel without end in at least one direction, counted from the defect's lowest form (a form is a relaxed local minimum), at a fixed charge and spin. As for diffusion in equilibrium, the path needn't pass through that form, though a guest that starts there has to get out of it first. The guest may take a host atom's site while that atom stays beside it (within 3.3 Å for the lowest form, unless the path has a lower one, and about 4.5 Å on the way, or 0.3 Å more in the larger cell). It leaves out the energy to form the defect, and any trapping at others. That path is r²SCAN's, for travel along [0 1 0]. A rough first look in r²SCAN tried the charges +1 and −1. This one was taken as the lowest of those over part of the gap. It needn't be the stable one at a given Fermi level.", "in_every_method": "The structures are r²SCAN's, in fixed supercells on the host's r²SCAN lattice, and the other methods' values are at those. A method shares the doubts of those that it builds on. There is no zero-point, thermal or spin–orbit term, and the two functionals have no added dispersion term. The values are for supercells with no spin polarisation, and a state with opposite moments on two parts of the defect can be lower. A charged cell has a uniform background, and no correction, which would nearly cancel in a barrier.", "check_against_measurements": "The only measured barriers of interstitials in oxides were of H, Li and He in TiO₂, SnO₂ and In₂O₃. The methods agreed far better with each other than with those. The search can miss a lower form or path, which no later method would mend, and a measured barrier can include trapping or be along a harder direction.", "methods": [{"method": "r²SCAN", "program": "dft", "how": "Plane-wave PAW DFT, on the host's r²SCAN lattice, with the supercell fixed and all atoms free. Forms were relaxed from many starts and joined by climbing-image elastic bands, in r²SCAN at 420 eV, in 90 sites with one mean-value k-point. The search then went on from its low forms and hops in 240 sites with one mean-value k-point. In all it took 207 relaxations and 182 bands in r²SCAN. r²SCAN's barrier is from single points on the deciding structures, at 520 eV with 2×2×2 k-points. Those runs were made earlier, and aren't among the times below.", "known_error": "It missed 5 measured barriers in oxides by 0.42 eV on average (at worst 1.16 too low).", "doubts": ["Some of these results are doubtful; see the notes after them."], "barrier_eV": 0.75, "notes_on_the_results": {"doubts": ["In r²SCAN a form with the displaced host atom further from the guest, or the host further rearranged, lies up to 0.2 eV below the lowest compact form. It isn't the zero here, so the barrier may be too low by that much, or the defect may break up before it travels."]}}, {"method": "HSE06", "program": "dft", "how": "r²SCAN's value, plus the change from r²SCAN to HSE06 in self-consistent single points, in 90 sites at 520 eV with one mean-value k-point.", "known_error": "It missed 5 measured barriers in oxides by 0.44 eV on average (at worst 1.17 too low).", "doubts": ["Some of these results are doubtful; see the notes after them."], "barrier_eV": 0.7, "notes_on_the_results": {"doubts": ["r²SCAN's value in the smaller cell, where this and the later corrections are taken, differs from the larger cell's by 0.21 eV."]}}, {"method": "RPA+ on r²SCAN's orbitals", "program": "dft", "how": "r²SCAN's value, plus the change from r²SCAN to exact exchange with random-phase correlation and a local short-range correction, evaluated once on r²SCAN's orbitals. That is for the whole cell of 90 sites at 500 eV, without the cores' correlation, at the one k-point (½, ½, 0).", "known_error": "It missed 5 measured barriers in oxides by 0.47 eV on average (at worst 1.16 too low). Another k-point moved its change by up to 0.24 eV in a test with a small gap, and by 0.03 or less in four others.", "barrier_eV": 0.74, "each_run_with_its_scf": ["24.8 minutes on 32 vCPUs, with 24 GiB", "22.0 minutes on 32 vCPUs, with 24 GiB"]}, {"method": "RPA+ on HSE06's orbitals", "program": "dft", "how": "HSE06's value, plus the change from HSE06 to exact exchange with random-phase correlation and a local short-range correction, evaluated once on HSE06's orbitals. That is for the whole cell of 90 sites at 500 eV, without the cores' correlation, at the one k-point (½, ½, 0).", "known_error": "It missed 5 measured barriers in oxides by 0.47 eV on average (at worst 1.16 too low). Other k-points moved its change by up to 0.05 eV in five hops in Si and Ge.", "barrier_eV": 0.74, "each_run_with_its_scf": ["36.2 minutes on 32 vCPUs, with 34 GiB", "25.3 minutes on 32 vCPUs, with 34 GiB"]}, {"method": "CCSD(T) embedded in RPA+", "program": "dft", "how": "The value in RPA+ on HSE06's orbitals, plus the change when coupled cluster with singles, doubles and perturbative triples replaces it for a region around the defect, in the same cell and at the same k-point. It keeps about 8 to 11 virtual natural orbitals for each occupied one, with an MP2 correction for more. The rest of the crystal stays in RPA+.", "known_error": "It missed 5 measured barriers in oxides by 0.46 eV on average (at worst 1.13 too low). A larger region or more virtual orbitals moved it by up to 0.03 eV in five simple closed-shell hops.", "why_null": "It wasn't run, since a region of whole shells, with all the nearest neighbours of the atoms that change, would have over about 48 occupied orbitals, the limit that was set for these machines' memory.", "barrier_eV": null}], "structures": {"about": "r²SCAN's places in the smaller cell, in Å, of the atoms near the change, at the minimum and then at the saddle, where like atoms are paired by nearness. The saddle needn't lie beside the minimum, so the arrows needn't show a single hop, and an atom's periodic image may be nearer to the guest than the place that is shown.", "unit_cell_ang": [[12.255, 0.0, 0.0], [0.0, 3.039, 0.0], [-1.386, 0.0, 5.64]], "supercell_ang": [[0.0, -9.117, 0.0], [7.513, -4.558, -5.64], [10.869, 0.0, 5.64]], "atoms": ["Br 0.00 0.00 0.00 → -0.82 0.81 0.34", "O -2.15 1.58 1.04 → -3.08 1.69 1.00", "O -1.04 -3.00 0.05 → 0.43 -2.98 -0.27", "O 1.27 -2.98 -0.49 → 1.44 -0.08 -0.31", "Ga 0.60 -2.98 1.25 → 0.85 -3.04 1.51", "Ga -2.51 1.58 -0.78 → -2.73 1.63 -0.90", "Ga 0.81 -4.53 -1.51 → 0.82 -4.48 -1.47", "Ga -2.51 3.01 2.27 → -2.58 3.15 2.16", "Ga 0.91 -1.55 -1.73 → 0.94 -1.54 -1.47", "Ga 1.07 0.03 2.15 → 1.09 -0.01 1.59", "Ga -2.53 0.11 2.27 → -2.57 0.00 2.13", "Ga -2.28 -4.41 -0.68 → -2.49 -4.46 -0.82", "Ga -2.29 -1.61 -0.69 → -2.49 -1.46 -0.81", "Ga 3.72 0.11 -0.75 → 3.44 -0.02 -0.78", "Ga -5.36 1.56 1.36 → -5.08 1.64 1.46", "Ga 3.34 -3.00 -0.75 → 3.85 -3.12 -0.77", "Ga 0.81 1.72 -1.61 → 0.94 1.61 -1.44", "O 2.75 -1.31 -1.25 → 2.88 -1.71 -1.25", "O -4.42 3.03 1.82 → -4.51 3.32 1.94", "O 2.73 -4.67 -1.28 → 2.73 -4.54 -1.01", "Ga -2.33 -3.00 2.05 → -2.46 -3.03 2.16", "O -2.35 -4.69 1.14 → -2.07 -4.53 0.96", "O -2.40 -1.33 1.14 → -2.18 -1.53 1.00", "O 2.61 1.56 -1.00 → 2.83 1.66 -1.28", "O -4.39 0.11 1.79 → -4.46 -0.05 1.97", "O 0.87 -3.02 -2.97 → 0.95 -2.98 -2.85", "O 0.92 0.10 -2.86 → 0.81 0.15 -2.77", "O -2.64 1.56 3.63 → -2.44 1.46 3.46", "O -3.47 -3.01 -1.11 → -3.50 -2.96 -1.12", "O -1.10 -4.54 -2.16 → -1.14 -4.47 -2.10", "O -3.41 3.15 -1.11 → -3.56 3.22 -1.20", "O 1.82 -1.56 1.83 → 1.92 -1.60 1.89", "O 1.73 -4.48 1.74 → 1.86 -4.54 1.81", "O -1.09 -1.47 -2.20 → -1.11 -1.44 -2.05", "O -1.14 1.60 -2.13 → -1.37 1.65 -2.23", "O -0.53 0.08 2.99 → -0.27 -0.04 2.92", "O 1.88 1.62 1.86 → 1.92 1.61 1.84", "O -3.38 -0.02 -1.12 → -3.55 0.01 -1.15", "O 0.37 3.12 -0.30 → 0.54 3.14 -0.31", "O -0.50 -2.97 2.80 → -0.50 -3.04 2.79", "O -0.51 3.04 2.84 → -0.53 3.05 2.74", "O 4.10 0.05 1.02 → 4.09 0.02 0.96", "O -5.74 1.56 -0.40 → -5.73 1.59 -0.27", "Ga 0.79 3.08 1.50 → 0.86 3.07 1.50", "O 4.04 -3.01 0.95 → 4.22 -3.04 1.00"]}, "run_times": ["r²SCAN single point, in the DFT code, 2 runs (91 atoms): 8 to 9 s each on 16 vCPUs (AMD EPYC).", "HSE06 single point, in the DFT code, 2 runs (91 atoms): 43 s each on 16 vCPUs (AMD EPYC).", "RPA+ single point on r²SCAN's orbitals, in the DFT code, 2 runs (91 atoms): 1,320 to 1,491 s each on 32 vCPUs (AMD EPYC).", "RPA+ single point on HSE06's orbitals, in the DFT code, 2 runs (91 atoms): 1,520 to 2,174 s each on 32 vCPUs (AMD EPYC)."]}